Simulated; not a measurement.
{"formula": "Bi2Ga2Cr2O9", "space_group": "Pbam", "property": "lattice thermal conductivity", "of": {"temperature_K": 300}, "method": {"name": "harmonic phonons by finite displacements in r²SCAN+U", "program": "Our DFT code for the forces and phonopy 4.13 for the interpolation, with our own scripts for the force constants and sums", "known_error": "In our tests of r²SCAN, 11 of 136 crystals with a measured structure had an imaginary mode, and in 7 crystals whose lowest mode was at 20i to 73i cm⁻¹, VASP's lay within 9 cm⁻¹ of it."}, "notes": ["The vibrations are calculated without spin–orbit coupling, which can shift them with such heavy atoms.", "The remaining notes are on the crystal's structure and ground state.", "In our tests on oxides, the gap in r²SCAN with a U missed measured ones by 0.5 eV on average, and was about as often too wide as too narrow.", "With spin–orbit coupling a gap in r²SCAN+U is usually too narrow, so it needn't be nearer the real one than the gap without.", "r²SCAN+U can choose the wrong magnetic order, or give one to a crystal that really has none."], "caution": "Some of these results are doubtful; see the notes after them.", "structure": {"cell": {"a": 7.99, "b": 8.295, "c": 5.909}, "sites": [["Bi", "4g", 0.1746, 0.3301, 0], ["Ga", "4h", 0.1485, 0.6637, 0.5], ["Cr", "4e", 0, 0, 0.2574], ["O", "2d", 0, 0.5, 0.5], ["O", "4g", 0.1468, 0.0708, 0], ["O", "4h", 0.1339, 0.0935, 0.5], ["O", "8i", 0.1302, 0.7935, 0.2435]], "relaxed_in": "r²SCAN+U (U = 1 eV on Cr)", "starting_structure": "a guess, made by putting other elements into another crystal's structure, and relaxing or resizing it with learned potentials"}, "values": {"conductivity_W_per_m_K": null}, "ground_state": {"method": "r²SCAN+U", "program": "our DFT code", "energy_above_hull_meV_per_atom": 0, "magnetic_order": "antiferromagnetic"}, "notes_on_the_results": {"notes": ["No conductivity was calculated, since the Boltzmann equation needs every phonon to be real.", "There are imaginary modes at 4 of the 8 wavevectors that were calculated. The lowest calculated mode is 43i cm⁻¹ at Γ. It has 56% of its kinetic energy on O and 36% on Bi, and moves the atoms mostly along c. O moves furthest. So the crystal would distort at 0 K, unless zero-point motion prevents it. Heat can make such a structure stable, which harmonic phonons can't show.", "The remaining notes are on the crystal's structure and ground state.", "In rougher runs, whose k-points may differ, another magnetic order lies only 2.1 meV per Cr above the one that is given, and has a gap in r²SCAN+U that is about 0.4 eV wider.", "The ground state's band edges weren't searched for again with spin–orbit coupling, so its gap with that may be too wide."]}, "run_times": {"this_property": ["Our DFT code, r²SCAN+U single point, 122 runs (spin-polarised): from 49 s (60 atoms, 32 k-points) to 7.6 min (120 atoms, 16 k-points) on 16 vCPUs, summing to 7.9 h.", "Our DFT code, PBEsol+U single point, 2 runs (60 atoms, spin-polarised): 35 s (18 k-points) and 80 s (72 k-points) on 16 vCPUs.", "Our DFT code, PBEsol+U relaxation (60 atoms, 18 k-points, spin-polarised, 6 steps): 2.1 min on 16 vCPUs (Intel Xeon).", "Our DFT code, PBEsol+U single point with band energies, 3 runs (60 atoms, 72 k-points, spin-polarised): from 27 s (bands at 11 k-points) to 61 s (bands at 47 k-points) on 16 vCPUs, summing to 2.2 min.", "Our DFT code, PBEsol+U DFPT permittivity and Born charges with their ground state (60 atoms, 24 k-points, further k-points of its own for the field's response, spin-polarised): 6.0 min on 16 vCPUs (Intel Xeon).", "phonopy, phonon spectrum and thermal properties from given force constants (30 atoms): 7 s on 4 vCPUs (AMD EPYC).", "phonopy, phonon density of states from given force constants (30 atoms): 3 s on 4 vCPUs (AMD EPYC).", "Together these used 129 vCPU-hours."]}}